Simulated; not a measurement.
{"formula": "RbSn2MoF8", "space_group": "P-1", "property": "magnetic ground state among collinear orders", "method": {"name": "r²SCAN+U (U = 2.7 eV on Mo)", "program": "dft", "known_error": "On oxides and halides with a U in our tests, it told rightly whether a magnet has a net moment or is an antiferromagnet in 158 of 184, missed measured ordered moments by 0.3 μB on average, and gave an order to 10 of 11 that really have none. Its competing phases and elements may have used any of our builds. Put on one zero, their energies agreed within 0.13 meV per atom in nine of ten, but about one magnetic run in fifty ended in another state."}, "notes": ["The moments are spins alone, and a site's is that within a sphere whose radius is about 0.4 of its atom's shortest bond. That holds only a third to three quarters of a 4d or 5d ion's spin.", "A label such as F2 counts that element's sites, in the structure's order.", "The values with spin–orbit coupling rest on a further run, with no atom moved and the spins started along c. All the others leave it out.", "The gap in r²SCAN+U may be too narrow, but a U on Mo or W can also open a gap in a crystal that is really a metal."], "caution": "Some of these results are doubtful; see the notes after them.", "structure": {"cell": {"a": 5.045, "b": 5.921, "c": 7.916, "alpha": 97.29, "beta": 115.48, "gamma": 90.48}, "sites": [["Rb", "1a", 0, 0, 0], ["Sn", "2i", 0.4065, 0.4766, 0.7469], ["Mo", "1b", 0, 0, 0.5], ["F", "2i", 0.0309, 0.2676, 0.7139], ["F", "2i", -0.0065, 0.7276, 0.6359], ["F", "2i", 0.4435, 0.0763, 0.661], ["F", "2i", 0.368, 0.673, -0.0089]], "relaxed_in": "r²SCAN+U (U = 2.7 eV on Mo)", "starting_structure": "a calculated one from the Alexandria database"}, "values": {"magnetic_order": "antiferromagnetic", "kind_of_order_is_decided_in_this_method": false, "net_moment_μB_per_formula_unit": 0.0, "site_moments_μB": {"Mo": [1.73, -1.73], "F2": [0.03, -0.03], "F3": [0.03, -0.03]}, "with_spin_orbit": {"sizes_of_spin_moments_μB": {"Mo": 1.73}}, "without_it_on_the_same_k_points": {"sizes_of_spin_moments_μB": {"Mo": 1.73}}, "list_of_orders": [{"order": "the ground state's order (spins opposed in all of the Mo–Mo pairs at 5.05 Å, all at 5.92 Å and none at 7.33 Å)", "energy_meV_per_magnetic_atom": -0.7}, {"order": "spins opposed in all of the Mo–Mo pairs at 5.05 Å, all at 5.92 Å and all at 7.33 Å", "energy_meV_per_magnetic_atom": -0.7}, {"order": "spins opposed in all of the Mo–Mo pairs at 5.05 Å, none at 5.92 Å and none at 7.33 Å", "energy_meV_per_magnetic_atom": -0.6}, {"order": "spins opposed in all of the Mo–Mo pairs at 5.05 Å, none at 5.92 Å and all at 7.33 Å", "energy_meV_per_magnetic_atom": -0.6}, {"order": "parallel spins", "energy_meV_per_magnetic_atom": 0}]}, "ground_state": {"method": "r²SCAN+U", "program": "dft", "energy_above_hull_meV_per_atom": 42}, "notes_on_the_results": {"notes": ["A second start reached a lower form with another magnetic state, so the kind of order isn't decided.", "By their coarse meshes of k-points, the list's energies can be several meV off.", "The lowest orders that were compared lie within 1 meV per magnetic atom of each other, so in this method the crystal would order only below about 10 K, if at all, unless other pairs of spins couple more strongly.", "The crystal's relaxation moved far from the starting structure.", "Started from a learned potential's guess instead, DFT relaxes the crystal into another form, with space group P-1 and 17.45 Å³ per atom, which is 4 meV per atom lower. That form is ferromagnetic, with moments of up to 1.73 μB within atomic spheres.", "Spins are opposed in all of the Mo–Mo pairs at 5.05 Å and in all at 5.92 Å. The spins form alternating (1 1 −1) layers, 3.8 Å apart.", "This is the lowest state found from 13 collinear starts. The list's distances and energies, per Mo, are from rougher runs with fewer k-points, on the structure relaxed from parallel spins. With the full k-points, and relaxed only where that promised a gain, this state lies 0.7 meV per Mo below parallel spins. Relaxing this order promised next to no gain, so its structure is the one to which the parallel start relaxed. The list leaves out further states, from 0.0 up."]}}